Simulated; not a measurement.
{"formula": "Y4RhZn2Al", "space_group": "R-3m", "property": "relaxed structure and formation energy", "method": {"name": "r²SCAN", "program": "dft", "known_error": "On alloys and other crystals with few anions or none in our tests, it missed measured formation enthalpies by 0.05 eV per atom and volumes by 1.5% on average. Its competing phases and elements may have used any of our builds. Put on one zero, their energies agreed within 0.13 meV per atom in nine of ten, but about one magnetic run in fifty ended in another state."}, "notes": ["A learned potential took the relaxation's first steps, and DFT finished it. No distortion of lower symmetry was looked for, except any that an order of spins or orbitals brings, so the crystal may be unstable against one.", "The hull is built from a list of measured and predicted phases of these elements, in the same method. Most of those were relaxed by a learned potential and then loosely by DFT, which in a few left the potential's cell as it was.", "In our tests the cohesive energies of 22 transition metals missed by 0.4 eV per atom on average, and a compound carries its elements' errors in proportion.", "The states at the Fermi level are averaged over about 0.1 eV.", "A label such as Y1 counts that element's sites, in the structure's order.", "The formation energy is relative to hcp Y (ferromagnetic in r²SCAN, unlike the real metal; the moments lower that metal by about 40 meV per Y atom), fcc Rh, hcp Zn and fcc Al.", "Our list of phases has no other structure of this formula, so none was compared."], "values": {"formation_energy_eV_per_atom": -0.536, "energy_above_hull_meV_per_atom": 28, "cohesive_energy_eV_per_atom": 4.09, "band_gap_eV": 0.0, "states_at_fermi_level_per_eV_per_atom": 0.54, "unenhanced_sommerfeld_coefficient_mJ_per_K2_per_mol_of_atoms": 1.28, "density_g_per_cm3": 5.8, "volume_Å3_per_atom": 22.06, "magnetic_order": "none", "dimensions_of_bonding": 3, "is_polar": false, "nearest_neighbours_Å": {"Y–Rh": 2.91, "Y–Zn": 2.98, "Y–Al": 3.11}, "neighbours": {"Y1": "1 Rh at 2.91 Å, 4 Zn (3 at 2.98 and 1 at 3.04 Å), 3 Al at 3.11 Å and 3 Y at 3.52 Å", "Y2": "3 Rh at 3.03 Å, 4 Zn (1 at 3.09 and 3 at 3.16 Å), 1 Al at 3.16 Å and 6 Y (3 at 3.42 and 3 at 3.52 Å)", "Rh": "8 Y (2 at 2.91 and 6 at 3.03 Å) [cube]", "Zn": "8 Y at 2.98 to 3.16 Å", "Al": "8 Y (6 at 3.11 and 2 at 3.16 Å)"}, "shortest_distances_of_other_pairs_Å": {"Zn–Al": 3.45, "Rh–Zn": 3.62}, "lowest_mixture_of_other_formulas": [{"formula": "YZn", "space_group": "Pm-3m", "share_of_atoms": 0.5, "formation_energy_eV_per_atom": -0.385, "structure_is_from": "the Materials Project"}, {"formula": "Y4RhAl", "space_group": "F-43m", "share_of_atoms": 0.25, "formation_energy_eV_per_atom": -0.531, "structure_is_from": "Alexandria"}, {"formula": "YRhAl", "space_group": "Pnma", "share_of_atoms": 0.25, "formation_energy_eV_per_atom": -0.956, "structure_is_by_analogy": true}], "energy_above_that_mixture_meV_per_atom": 28}, "structure": {"cell": {"a": 5.004, "c": 24.413}, "sites": [["Y", "6c", 0, 0, 0.1193], ["Y", "6c", 0, 0, 0.3706], ["Rh", "3a", 0, 0, 0], ["Zn", "6c", 0, 0, 0.2439], ["Al", "3b", 0, 0, 0.5]], "relaxed_in": "r²SCAN", "before_relaxation": {"source": "a calculated one from the Alexandria database", "space_group": "R-3m", "cell": {"a": 5.023, "c": 24.523}, "sites": [["Y", "6c", 0, 0, 0.1199], ["Y", "6c", 0, 0, 0.3712], ["Rh", "3a", 0, 0, 0], ["Zn", "6c", 0, 0, 0.2439], ["Al", "3b", 0, 0, 0.5]]}}, "notes_on_the_results": {"notes": ["No lower state came from starting with parallel or opposed spins."]}, "run_times": {"relaxation_and_ground_state": ["The learned potential PET-MAD, first guess at the structure, which DFT may not use (8 atoms): 18 s on 4 vCPUs (AMD EPYC).", "r²SCAN single point, 11 runs: from 8 s (8 atoms, 196 k-points, light settings) to 28 s (16 atoms, 98 k-points, spin-polarised, light settings) on 4 vCPUs (AMD EPYC), summing to 2.8 min.", "r²SCAN relaxation (8 atoms, 256 k-points, 5 steps): 7 s on 16 vCPUs (AMD EPYC).", "r²SCAN single point with band energies (8 atoms, 256 k-points, bands at 150 k-points): 10 s on 16 vCPUs (AMD EPYC).", "Together these used 17 vCPU-minutes."]}}